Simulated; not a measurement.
{"formula": "Co0.75Cr0.25Si", "space_group": "P2_13", "property": "random alloy", "of": {"alloy": "Co1-xCrxSi", "x": 0.25}, "method": {"name": "r²SCAN on a special quasirandom cell of 64 atoms, at 0 K and without the entropy of mixing", "program": "The DFT code, and icet 4.0 for the arrangement", "known_error": "We have no test on such alloys, and in our tests on eight alloys of two metals, the mixing energy missed the measured or fitted one by 17 meV per atom on average, and by 48 in Cu–Au."}, "notes": ["In our tests on metals, r²SCAN made strong magnets' moments 14% too large on average, and gave moments to many that have no magnetic order, which can also shift a mixing energy.", "The distances are means over each shared site's 13 nearest atoms.", "r²SCAN puts the magnetic metals Cr, Fe and Co too low in energy beside many of their compounds, so one that has been made can seem unstable, most of all where that element is among its competing phases. In our tests, the formation energies of CoSb, Co₂P, Zr₂Co, HfCo₂, FeGe, FeSi and Cr₃Si lay about 0.1 to 0.2 eV per atom above measured ones, but those of Pt's alloys with Cr or Fe (CrPt₃, FePt, FePt₃ and Fe₃Pt) lay about as far below."], "structure": {"cell": {"a": 4.45}, "sites": [[{"Co": 0.75, "Cr": 0.25}, "4a", 0.1093, 0.1093, 0.1093], ["Si", "4a", 0.4063, 0.4063, 0.4063]], "relaxed_in": "r²SCAN", "starting_structure": "one between the relaxed CoSi and CrSi, both begun in the structure of CoSi, which is a measured one from the Crystallography Open Database"}, "values": {"mixing_energy_meV_per_atom": 45.4, "interaction_parameter_eV_per_shared_site": 0.484, "formation_energy_eV_per_atom": -0.356, "net_spin_moment_μB_per_atom": 0.07, "mean_sizes_of_spin_moments_in_atomic_spheres_μB": {"Co": 0.41, "Cr": 0.79}, "density_g_per_cm3": 6.43, "volume_Å3_per_atom": 11.02, "volume_above_vegards_law_percent": 0.5, "mean_nearest_neighbour_distances_Å": {"Co–Co": 2.73, "Co–Cr": 2.75, "Co–Si": 2.38, "Cr–Cr": 2.65, "Cr–Si": 2.42}}, "ground_state": {"method": "r²SCAN", "program": "dft", "energy_above_hull_meV_per_atom": 65}, "notes_on_the_results": {"notes": ["Among measured and predicted phases the hull is of CoSi (P2_13), CrSi2 (I4/mmm) and CrCoSi (Pnma), and lies 20 meV per atom below the end members in this structure, from which the mixing energy is taken.", "The mixing energy takes the end members on the cell's own k-points, and would be 45.4 meV per atom with them on their usual meshes. In our tests on small cells of metals, the k-points left errors of up to 4 meV per atom in the mixing energy.", "The cell's spins were started in the ferrimagnetic order that was found for CrSi. No other start was tried, so a lower state may exist, and a real alloy's spins may be disordered. The mixing energy is taken from each end member's own lowest state, which for CoSi has no moments.", "Of its spins, 5 of the 18 on Co and 3 of the 6 on Cr ended against the net moment, and 2 of the 6 on Cr had turned over.", "The structure is the supercell's average, in CoSi's symmetry, and the atoms lie up to 0.15 Å from its sites. A learned potential took the relaxation's first steps, and DFT finished it.", "The formation energy is relative to ferromagnetic fcc Co (lower in r²SCAN than its usual form), antiferromagnetic bcc Cr and diamond Si.", "The CrSi₂ on the hull lies 21 meV per atom below a measured form, which is in space group P6_422 (COD 1532201)."]}, "run_times": {"this_property": ["The learned potential PET-OMat, first guess at the structure, which DFT may not use, 2 runs (8 atoms): 9 to 12 s each on 4 vCPUs (AMD EPYC).", "r²SCAN single point, 6 runs (8 atoms): from 7 s (432 k-points, light settings) to 33 s (432 k-points, spin-polarised, light settings) on 4 vCPUs (Intel Xeon), summing to 1.8 min.", "r²SCAN single point, 4 runs (16 atoms, spin-polarised, light settings): from 9 s (6×6×6 k-mesh) to 13 s (216 k-points) on 16 vCPUs (Intel Xeon), summing to 45 s.", "r²SCAN relaxation (8 atoms, 432 k-points, 8 steps): 22 s on 4 vCPUs (Intel Xeon).", "r²SCAN single point with band energies, 2 runs (8 atoms, 9×9×9 k-mesh): 11 s (bands at 9 k-points) and 15 s (bands at 162 k-points) on 4 vCPUs (Intel Xeon).", "r²SCAN single point with band energies (8 atoms, 9×9×9 k-mesh, bands at 508 k-points): 16 s on 16 vCPUs (Intel Xeon).", "r²SCAN single point, 9 runs (8 atoms): from 8 s (432 k-points, light settings) to 28 s (1,024 k-points, spin-polarised) on 4 vCPUs (Intel Xeon), summing to 2.5 min.", "r²SCAN single point, 18 runs: from 10 s (16 atoms, 6×6×6 k-mesh, spin-polarised, light settings) to 9.9 min (64 atoms, 150 k-points, spin-polarised) on 16 vCPUs (Intel Xeon), summing to 17 min.", "r²SCAN relaxation, 9 runs (spin-polarised): from 7 s (8 atoms, 432 k-points, 5 steps) to 12 min (64 atoms, 72 k-points, 3 steps) on 16 vCPUs (Intel Xeon), summing to 16 min.", "r²SCAN single point with band energies (8 atoms, 1,024 k-points, bands at 342 k-points, spin-polarised): 33 s on 16 vCPUs (Intel Xeon).", "The learned potential PET-OMat, relaxations of the shaken end members, with the choice of their supercell (64 atoms): 22 s on 4 vCPUs (AMD EPYC).", "icet and the learned potential PET-OMat, search for a special quasirandom structure, and its relaxation to start DFT from (64 atoms): 18 s on 4 vCPUs (AMD EPYC).", "r²SCAN relaxation, unconverged (64 atoms, 72 k-points, spin-polarised, 6 steps): 31 min on 16 vCPUs (Intel Xeon).", "Together these used 18 vCPU-hours.", "Its runs, timed or not, include those on its pure end members."]}}